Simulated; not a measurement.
{"series": "Core levels of the products of the adsorption of the compounds MBr4 on bare Cu(111)", "what_changes": "the central atom M", "about": "These values are gathered from the members' own records, and the series may have further members that aren't given here. A pair of members is compared in the methods that have both. The methods disagree on it if two put it in opposite orders, each by more than any stated margin, and it's otherwise too close to tell if one is within that margin. Signs are counted likewise. A percentage is null where the mean size is within the margin. Agreement between methods doesn't show that they're right.", "quantities": [{"quantity": "shift of the named atom's line from the free molecule's, in eV", "methods_and_checks": ["Plane-wave PAW DFT in VASP 6.6.1, as the difference of total energies with and without a core hole, corrected on a surface for the hole's periodic images. Each functional takes the same structure, which r²SCAN+rVV10 in our DFT code relaxed, mostly from a learned potential's proposal. Each element's binding energies are tied to one measured line, so the functionals' agreement on their size shows little, and it's their changes between members that test them. The runs have a frozen core, and on our test molecules r²SCAN's 2p shifts of Al, Si, P and S were on average 6 to 7% larger than all-electron PySCF's, by up to 0.6 eV, and some metals' were off by as large a share or more. A small shift whose initial- and final-state parts nearly cancel can be off by a larger one. A member with unlike atoms of an element gives the sort that its note names. Unless the quantity names an element, that atom can be of another element from one member to the next, as the one that binds comes first. Outside metals each face has its own zero, its vacuum level, so a change of binding energy between faces includes that of their potentials, and spectra wouldn't show it as it stands. Members can differ in their site and coverage, and their own records have the known errors."], "members": [{"member": "SiBr4", "note": "2p3/2 of Si in Br3Si, bonded to 3 Br, and to 3 Cu of the surface; counted from free SiBr4's Si bonded to 4 Br; its sort is unchecked against measurements", "r²SCAN": -3.47, "RPBE": -3.45, "PBEsol": -3.23}, {"member": "GeBr4", "note": "3d5/2 of Ge in Br2Ge, bonded to 2 Br, and to 3 Cu of the surface; counted from free GeBr4's Ge bonded to 4 Br; its sort is unchecked against measurements", "r²SCAN": -4.46, "RPBE": -4.35, "PBEsol": -4.11}, {"member": "SnBr4", "note": "3d5/2 of Sn in Br2Sn, bonded to 2 Br, and to 3 Cu of the surface; counted from free SnBr4's Sn bonded to 4 Br; its sort is unchecked against measurements", "r²SCAN": -3.91, "RPBE": -3.87, "PBEsol": -3.65}], "agreement": {"margin": 0.1, "all methods": {"on_each_member's_sign": {"agree": 3, "disagree": 0}, "on_each_pair's_order": {"agree": 3, "disagree": 0}}, "RPBE against r²SCAN": {"on_each_member's_sign": {"agree": 3, "disagree": 0}, "on_each_pair's_order": {"agree": 3, "disagree": 0}, "mean_difference": 0.0567, "mean_absolute_difference_as_percent_of_the_mean_size": 1.4, "mean_absolute_difference_in_changes_between_members_as_percent_of_their_mean_size": 9.1}, "PBEsol against r²SCAN": {"on_each_member's_sign": {"agree": 3, "disagree": 0}, "on_each_pair's_order": {"agree": 3, "disagree": 0}, "mean_difference": 0.283, "mean_absolute_difference_as_percent_of_the_mean_size": 7.2, "mean_absolute_difference_in_changes_between_members_as_percent_of_their_mean_size": 11.1}}}, {"quantity": "Br 3d5/2 binding energy from the Fermi level, in eV", "methods_and_checks": ["Plane-wave PAW DFT in VASP 6.6.1, as the difference of total energies with and without a core hole, corrected on a surface for the hole's periodic images. Each functional takes the same structure, which r²SCAN+rVV10 in our DFT code relaxed, mostly from a learned potential's proposal. Each element's binding energies are tied to one measured line, so the functionals' agreement on their size shows little, and it's their changes between members that test them. The runs have a frozen core, and on our test molecules r²SCAN's 2p shifts of Al, Si, P and S were on average 6 to 7% larger than all-electron PySCF's, by up to 0.6 eV, and some metals' were off by as large a share or more. A small shift whose initial- and final-state parts nearly cancel can be off by a larger one. A member with unlike atoms of an element gives the sort that its note names. Unless the quantity names an element, that atom can be of another element from one member to the next, as the one that binds comes first. Outside metals each face has its own zero, its vacuum level, so a change of binding energy between faces includes that of their potentials, and spectra wouldn't show it as it stands. Members can differ in their site and coverage, and their own records have the known errors."], "members": [{"member": "SiBr4", "note": "3d5/2 of Br, bonded to 3 Cu of the surface; its sort is unchecked against measurements", "r²SCAN": 68.72, "RPBE": 68.82, "PBEsol": 68.8}, {"member": "GeBr4", "note": "3d5/2 of Br, bonded to 3 Cu of the surface; its sort is unchecked against measurements", "r²SCAN": 68.69, "RPBE": 68.79, "PBEsol": 68.77}, {"member": "SnBr4", "note": "3d5/2 of Br, bonded to 3 Cu of the surface; its sort is unchecked against measurements", "r²SCAN": 68.71, "RPBE": 68.8, "PBEsol": 68.78}], "agreement": {"margin": 0.1, "all methods": {"on_each_member's_sign": {"agree": 3, "disagree": 0}, "on_each_pair's_order": {"agree": 0, "disagree": 0, "too_close_to_tell": 3}}, "RPBE against r²SCAN": {"on_each_member's_sign": {"agree": 3, "disagree": 0}, "on_each_pair's_order": {"agree": 0, "disagree": 0, "too_close_to_tell": 3}, "mean_difference": 0.0967, "mean_absolute_difference_as_percent_of_the_mean_size": 0.1, "mean_absolute_difference_in_changes_between_members_as_percent_of_their_mean_size": null}, "PBEsol against r²SCAN": {"on_each_member's_sign": {"agree": 3, "disagree": 0}, "on_each_pair's_order": {"agree": 0, "disagree": 0, "too_close_to_tell": 3}, "mean_difference": 0.0767, "mean_absolute_difference_as_percent_of_the_mean_size": 0.1, "mean_absolute_difference_in_changes_between_members_as_percent_of_their_mean_size": null}}}, {"quantity": "shift from the substrate's own line, of a surface atom that the species has changed, in eV", "methods_and_checks": ["Plane-wave PAW DFT in VASP 6.6.1, as the difference of total energies with and without a core hole, corrected on a surface for the hole's periodic images. Each functional takes the same structure, which r²SCAN+rVV10 in our DFT code relaxed, mostly from a learned potential's proposal. Each element's binding energies are tied to one measured line, so the functionals' agreement on their size shows little, and it's their changes between members that test them. The runs have a frozen core, and on our test molecules r²SCAN's 2p shifts of Al, Si, P and S were on average 6 to 7% larger than all-electron PySCF's, by up to 0.6 eV, and some metals' were off by as large a share or more. A small shift whose initial- and final-state parts nearly cancel can be off by a larger one. A member with unlike atoms of an element gives the sort that its note names. Unless the quantity names an element, that atom can be of another element from one member to the next, as the one that binds comes first. Outside metals each face has its own zero, its vacuum level, so a change of binding energy between faces includes that of their potentials, and spectra wouldn't show it as it stands. Members can differ in their site and coverage, and their own records have the known errors."], "members": [{"member": "SiBr4", "note": "2p3/2 of surface Cu bonded to 9 Cu, and to Si of the species; its sort is unchecked against measurements", "r²SCAN": 0.14, "RPBE": 0.13, "PBEsol": 0.13}, {"member": "GeBr4", "note": "2p3/2 of surface Cu bonded to 9 Cu, and to Ge of the species; its sort is unchecked against measurements", "r²SCAN": 0.32, "RPBE": 0.31, "PBEsol": 0.31}, {"member": "SnBr4", "note": "2p3/2 of surface Cu bonded to 9 Cu, and to Br of the species; its sort is unchecked against measurements", "r²SCAN": -0.14, "RPBE": -0.15, "PBEsol": -0.15}], "agreement": {"margin": 0.1, "all methods": {"on_each_member's_sign": {"agree": 3, "disagree": 0}, "on_each_pair's_order": {"agree": 3, "disagree": 0}}, "RPBE against r²SCAN": {"on_each_member's_sign": {"agree": 3, "disagree": 0}, "on_each_pair's_order": {"agree": 3, "disagree": 0}, "mean_difference": -0.01, "mean_absolute_difference_as_percent_of_the_mean_size": 5.0, "mean_absolute_difference_in_changes_between_members_as_percent_of_their_mean_size": 0.0}, "PBEsol against r²SCAN": {"on_each_member's_sign": {"agree": 3, "disagree": 0}, "on_each_pair's_order": {"agree": 3, "disagree": 0}, "mean_difference": -0.01, "mean_absolute_difference_as_percent_of_the_mean_size": 5.0, "mean_absolute_difference_in_changes_between_members_as_percent_of_their_mean_size": 0.0}}}]}